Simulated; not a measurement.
{"formula": "LiGeNbO5", "space_group": "Pnma", "property": "dielectric response", "method": {"name": "r²SCAN perturbation theory, at 0 K", "program": "dft", "known_error": "In our tests against measurements, in r²SCAN, electronic permittivities under 5, in transition metals' compounds, were typically 10% off (4 crystals), and static ones under 20 were 4% off (85, mostly measured at room temperature)."}, "notes": ["The indices and the reflectance, at normal incidence, hold well below the gap and above the vibrations, and the polarisability is by Clausius and Mossotti's relation. A single permittivity is a mean over directions, and the single index and the reflectance follow from the mean electronic permittivity. The principal indices are listed lowest first, and the birefringence is their spread.", "Tensors have x along a and y in the plane of a and b, and a Born tensor is that of the atom at its site's listed position, with a row for each direction of the field. An element's sites are numbered in the structure's order.", "The listed frequencies are harmonic, at Γ and transverse, with each degenerate set given once. Stability away from Γ wasn't calculated.", "The remaining notes are on the crystal's structure and ground state.", "In a wide-gap oxide of Ti, V, Nb, Ta, Mo or W, the gap in r²SCAN is typically 0 to 15% below the measured edge of absorption, by our tests."], "values": {"static_permittivity": 12.6, "electronic_permittivity": 3.72, "ionic_permittivity": 8.9, "refractive_index": 1.93, "principal_refractive_indices": [1.876, 1.943, 1.965], "birefringence": 0.089, "reflectance_below_the_gap": 0.101, "electronic_polarisability_Å3_per_formula_unit": 11.1, "static_permittivity_tensor": [[13.3, 0, 0], [0, 15.4, 0], [0, 0, 9.16]], "electronic_permittivity_tensor": [[3.86, 0, 0], [0, 3.78, 0], [0, 0, 3.52]], "born_charges_e": [{"site": "Li", "mean": 1.18, "tensor": [[1.23, 0.14, -0.1], [-0.08, 1.05, -0.21], [0.32, -0.24, 1.27]]}, {"site": "Ge", "mean": 3.97, "tensor": [[3.59, 0, -0.16], [0, 4.48, 0], [0.17, 0, 3.84]]}, {"site": "Nb", "mean": 5.88, "tensor": [[6.46, 0, 0.89], [0, 6.1, 0], [0.55, 0, 5.08]]}, {"site": "O1", "mean": -2.21, "tensor": [[-4.55, 0, 0.34], [0, -1.04, 0], [-0.17, 0, -1.03]]}, {"site": "O2", "mean": -2.17, "tensor": [[-1.91, 0, -1.06], [0, -1.46, 0], [-0.58, 0, -3.13]]}, {"site": "O3", "mean": -2.15, "tensor": [[-2.41, 0, -1.71], [0, -1.25, 0], [-1.21, 0, -2.8]]}, {"site": "O4", "mean": -2.25, "tensor": [[-1.21, 0.18, 0], [0.28, -3.94, -0.24], [-0.13, -0.63, -1.61]]}], "infrared_active_frequencies_cm-1": [113, 125, 125, 159, 166, 183, 185, 197, 199, 200, 228, 240, 259, 260, 261, 266, 283, 297, 345, 351, 357, 409, 413, 421, 447, 459, 459, 478, 480, 492, 498, 692, 721, 759, 762, 796, 890, 893, 921, 951], "permittivity_that_each_adds": [0.19, 0.0, 0.02, 0.01, 0.06, 0.0, 0.17, 0.41, 0.01, 0.1, 0.05, 1.06, 1.81, 0.26, 0.28, 0.15, 0.98, 0.06, 0.09, 0.1, 0.04, 0.87, 0.0, 0.41, 0.06, 0.02, 0.06, 0.04, 0.01, 0.0, 0.04, 0.74, 0.2, 0.44, 0.01, 0.04, 0.03, 0.01, 0.01, 0.03], "other_optical_frequencies_cm-1": [58, 72, 97, 102, 107, 121, 122, 137, 143, 161, 162, 165, 188, 192, 197, 208, 237, 240, 241, 250, 268, 270, 278, 281, 291, 315, 326, 331, 365, 384, 385, 388, 389, 397, 416, 426, 446, 456, 459, 475, 477, 540, 687, 745, 746, 756, 758, 758, 770, 780, 874, 921, 959], "highest_polar_longitudinal_frequency_cm-1": 980}, "structure": {"cell": {"a": 7.77, "b": 6.713, "c": 7.519}, "sites": [["Li", "4a", 0, 0, 0], ["Ge", "4c", 0.1304, 0.25, 0.3671], ["Nb", "4c", 0.3381, 0.25, 0.7729], ["O", "4c", 0.1148, 0.25, 0.8369], ["O", "4c", 0.3152, 0.25, 0.4997], ["O", "4c", 0.444, 0.25, 0.0008], ["O", "8d", 0.1245, 0.0399, 0.232]], "relaxed_in": "r²SCAN", "starting_structure": "a measured one from the Crystallography Open Database"}, "measured": ["The measured electronic permittivity is 4.38, along a, at room temperature, from a fit to infrared reflectance, on a single crystal (Yakovlev et al., Physics of the Solid State, 2024). In this crystal's measurements the axes have been renamed where needed, so that they should be the calculated cell's. The papers may name them otherwise.", "The measured electronic permittivity is 4.79, along b, at room temperature, from a fit to infrared reflectance, on a single crystal (Yakovlev et al., Physics of the Solid State, 2024). In this crystal's measurements the axes have been renamed where needed, so that they should be the calculated cell's. The papers may name them otherwise.", "The measured electronic permittivity is 4.4, along c, at room temperature, from a fit to infrared reflectance, on a single crystal (Yakovlev et al., Physics of the Solid State, 2024). In this crystal's measurements the axes have been renamed where needed, so that they should be the calculated cell's. The papers may name them otherwise."], "ground_state": {"method": "r²SCAN", "program": "dft", "energy_above_hull_meV_per_atom": 5, "magnetic_order": "none"}, "notes_on_the_results": {"notes": ["Of the 8.90 that the ions add to the mean permittivity, 1.81 comes from the vibration at 259 cm⁻¹ (kinetic energy 70% O and 21% Li), 1.06 from that at 240 cm⁻¹ (86% O and 11% Nb) and 0.98 from that at 283 cm⁻¹ (78% O). The lowest vibration that adds 0.1 or more is at 113 cm⁻¹ (68% Li and 30% O), and adds 0.19. The polar vibrations' mean frequency, weighted by what each adds and taken over inverse squares, is 272 cm⁻¹.", "The lowest optical vibration's kinetic energy is 55% O, 25% Nb and 14% Li, and the highest one's 94% O.", "The structure's symmetry forbids piezoelectricity."]}, "run_times": {"this_property": ["r²SCAN DFPT Γ-point phonons, permittivity and Born charges with their ground state (32 atoms, 36 k-points, further k-points of its own for the field's response): 1.9 min on 16 vCPUs (Intel Xeon)."]}}